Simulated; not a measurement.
{"material": "Sr₀.₅Pb₀.₅Zr₀.₇₅Sn₀.₂₅O₃/Ba₀.₅Sr₀.₅ZrO₃ on Sr₀.₅Pb₀.₅Zr₀.₇₅Sn₀.₂₅O₃(001)", "family": "junctions of perovskite oxides", "design": {"substrate": "Sr0.5Pb0.5Zr0.75Sn0.25O3", "face": "001", "first": "Sr0.5Pb0.5Zr0.75Sn0.25O3", "second": "Ba0.5Sr0.5ZrO3"}, "junction": "Sr₀.₅Pb₀.₅Zr₀.₇₅Sn₀.₂₅O₃/Ba₀.₅Sr₀.₅ZrO₃ on Sr₀.₅Pb₀.₅Zr₀.₇₅Sn₀.₂₅O₃(001)", "structure": "perovskite", "substrate": "Sr₀.₅Pb₀.₅Zr₀.₇₅Sn₀.₂₅O₃", "face": "(001)", "method": {"program": "dft", "version": "0.2.0 for most permittivities and relaxations of superlattices", "settings": "PAW at 520 eV. Each layer is relaxed in r²SCAN as a strained bulk crystal. Its band edges are those of a dielectric-dependent hybrid, which is PBE0 with its share of exact exchange set once to the inverse of the layer's electronic permittivity in r²SCAN. r²SCAN adds the shifts from a finer k-mesh and from spin–orbit coupling. The potentials at the atoms of an r²SCAN superlattice line up the two layers, whose middles are held while the interfaces relax, and the barriers are the mean of its two interfaces'."}, "check_against_measurements": {"summary": "The barrier for holes was compared with five measured junctions (Schafranek et al., 2011; Treske et al., 2015; Baniecki et al., 2017; Kim et al., 2019; Hoffmann et al., 2026), which are too few for a verdict. Two of the five are photoemission values that their authors think 0.3 and 0.4 eV too small, and two more junctions were left out since laboratories disagree. Its mean error was 0.58 eV in a value, more than the measured values' mean size of 0.34 eV, and 0.43 eV in a change between two junctions, which beats predicting no change (0.73 eV) only through one of the five. Two barriers calculated as 1.1 eV were measured as 0.16 and 0.30 eV, and one calculated as −0.54 eV as 0.15 eV. HSE06, which hadn't been chosen beforehand, did better on the same five, with 0.37 eV in a value and 0.16 eV in a change. The barrier for electrons did worse than predicting no change, with a mean error of 1.2 eV on six junctions, whose values were derived from valence offsets and gaps, or from tunnelling fits that their authors call underestimates (Kim et al., 2017 and 2019; Cho et al., 2021). Alloys and the gaps are unchecked.", "properties": {"barrier for holes": {"bar": "missed, with too few cases, an error in a change of 0.43 eV, against a bar of 0.35 and 0.73 for predicting no change, and an error in a value of 0.58 eV, against a bar of 0.17", "least_change_taken_as_resolved": "0.75 eV"}}, "failed": {"barrier for electrons": "an error in a change of 0.83 eV, against a bar of 0.13 and 0.27 for predicting no change"}}, "warnings": "An alloy is one small ordered cell, the interfaces are undoped, and the atoms don't vibrate. Whether a layer could be grown, or would relax its strain, separate or take another structure, is untested. Each bulk layer keeps a centre of inversion, so a ferroelectric is calculated unpolarised. The superlattice's free planes can polarise. In five junctions with a titanate, barring their moves in the plane changed the r²SCAN line-up by up to 0.05 eV. Relaxed in the DFT code's r²SCAN, eleven alloys' lattice constants lay from 0.1% below to 0.8% above the interpolated ones, so an alloy's strains can be out by that much. Two B cations in equal amounts are in rock-salt order, whose gap may be far from a random alloy's. The layers share an AO plane at one interface and a BO₂ plane at the other, and the barriers are the mean of the two. Those planes leave no charge even where the cations' valences differ, so any electron gas is left out.", "definitions": "The barrier for electrons is the second layer's conduction edge less the first's, and that for holes is the first's valence edge less the second's. Of the four methods, the last is the result, and the only one that the check against measurements speaks of. The substrate only sets the lattice in the plane. Strain is positive under tension, against a lattice that in an alloy is interpolated linearly between calculated ones.", "barriers_from_the_first_layer_into_the_second_eV": {"r²SCAN": {"electrons": -0.519, "holes": 0.771}, "HSE06": {"electrons": -0.513, "holes": 1.02}, "dielectric-dependent hybrid": {"electrons": -0.432, "holes": 1.138}, "that hybrid with spin–orbit coupling": {"electrons": -0.03, "holes": 1.145}}, "calculated_alignment": "between straddling and staggered, as one barrier is under 0.1 eV", "layers": [{"material": "Sr₀.₅Pb₀.₅Zr₀.₇₅Sn₀.₂₅O₃", "is_an_ordered_model_of_an_alloy": true, "strains_along_the_cell_vectors_in_the_plane_percent": [0.0, 0.0], "principal_strains_in_the_plane_percent": [0.0, 0.0], "strain_along_the_growth_percent": -0.02, "mean_bonds_A": {"Zr–O": 2.099, "Sn–O": 2.072}, "mean_B_O_B_angles_degrees": {"in the plane": 157.8, "across the plane": 157.8}, "electronic_permittivity_r2scan": 4.91, "share_of_exact_exchange": 0.204, "orbitals_of_the_edges_r2scan": {"valence": {"O 2p": 0.76, "Pb 6s": 0.23}, "conduction": {"O 2s": 0.009, "O 2p": 0.021, "Zr 4d": 0.925, "Sn 5s": 0.007, "Pb 6p": 0.035}}, "gap_eV": {"r²SCAN": 3.698, "HSE06": 4.423, "dielectric-dependent hybrid": 4.785, "that hybrid with spin–orbit coupling": 4.372}, "structure_before_relaxing_A": {"symbols": ["O", "O", "O", "O", "O", "O", "O", "O", "O", "O", "O", "O", "Zr", "Zr", "Zr", "Sn", "Sr", "Pb", "Sr", "Pb"], "cell": [[5.807, 0.0, 0.0], [0.0, 5.807, 0.0], [0.0, 0.0, 8.212]], "positions": [[1.306575, 1.596925, -0.205308], [4.210075, 1.306575, 0.205308], [1.596925, 4.500425, -0.205308], [4.500425, 4.210075, 0.205308], [0.290338, 0.0, 2.053], [2.613162, 2.9035, 2.053], [1.306575, 1.596925, 4.311308], [4.210075, 1.306575, 3.900692], [1.596925, 4.500425, 4.311308], [4.500425, 4.210075, 3.900692], [-0.290338, 0.0, 6.159], [3.193838, 2.9035, 6.159], [0.0, 0.0, 0.0], [2.9035, 2.9035, 0.0], [0.0, 0.0, 4.106], [2.9035, 2.9035, 4.106], [2.9035, 0.0, 2.053], [0.0, 2.9035, 2.053], [2.9035, 0.0, 6.159], [0.0, 2.9035, 6.159]]}, "structure_after_relaxing_A": {"symbols": ["O", "O", "O", "O", "O", "O", "O", "O", "O", "O", "O", "O", "Zr", "Zr", "Zr", "Sn", "Sr", "Pb", "Sr", "Pb"], "cell": [[5.807, 0.0, 0.0], [-0.0, 5.807, 0.0], [0.003961, 0.004354, 8.210544]], "positions": [[1.259115, 1.655359, 7.875791], [4.113461, 1.213594, 0.25587], [1.6975, 4.59776, 7.954674], [4.551846, 4.155995, 0.334753], [0.402018, 0.074531, 2.056006], [2.509693, 2.95555, 2.070044], [1.333213, 1.597468, 4.443042], [4.16802, 1.288538, 3.838845], [1.642941, 4.522816, 4.371698], [4.477748, 4.213886, 3.767502], [5.408942, -0.070177, 6.154537], [3.301268, 2.855803, 6.1405], [0.0, -0.0, 0.0], [2.9035, 2.9035, -0.0], [0.00198, 0.002177, 4.105272], [2.90548, 2.905677, 4.105272], [2.925491, -0.14113, 2.068016], [-0.048774, 2.820971, 2.070318], [2.88547, 0.145484, 6.142527], [0.052734, 2.990383, 6.140226]]}}, {"material": "Ba₀.₅Sr₀.₅ZrO₃", "is_an_ordered_model_of_an_alloy": true, "strains_along_the_cell_vectors_in_the_plane_percent": [-1.24, -1.24], "principal_strains_in_the_plane_percent": [-1.24, -1.24], "strain_along_the_growth_percent": 1.03, "mean_bonds_A": {"Zr–O": 2.094}, "mean_B_O_B_angles_degrees": {"in the plane": 161.8, "across the plane": 164.2}, "electronic_permittivity_r2scan": 4.38, "share_of_exact_exchange": 0.229, "orbitals_of_the_edges_r2scan": {"valence": {"O 2p": 0.996}, "conduction": {"O 2p": 0.02, "Zr 4d": 0.98}}, "gap_eV": {"r²SCAN": 3.95, "HSE06": 4.93, "dielectric-dependent hybrid": 5.492, "that hybrid with spin–orbit coupling": 5.487}, "structure_before_relaxing_A": {"symbols": ["O", "O", "O", "O", "O", "O", "O", "O", "O", "O", "O", "O", "Zr", "Zr", "Zr", "Zr", "Ba", "Sr", "Ba", "Sr"], "cell": [[5.807, 0.0, 0.0], [0.0, 5.807, 0.0], [0.0, 0.0, 8.37756]], "positions": [[1.306575, 1.596925, -0.209454], [4.210075, 1.306575, 0.209454], [1.596925, 4.500425, -0.209454], [4.500425, 4.210075, 0.209454], [0.29033, 0.0, 2.09439], [2.61317, 2.9035, 2.09439], [1.306575, 1.596925, 4.398234], [4.210075, 1.306575, 3.979327], [1.596925, 4.500425, 4.398234], [4.500425, 4.210075, 3.979327], [-0.29033, 0.0, 6.28317], [3.19383, 2.9035, 6.28317], [0.0, 0.0, 0.0], [2.9035, 2.9035, 0.0], [0.0, 0.0, 4.18878], [2.9035, 2.9035, 4.18878], [2.9035, 0.0, 2.09439], [0.0, 2.9035, 2.09439], [2.9035, 0.0, 6.28317], [0.0, 2.9035, 6.28317]]}, "structure_after_relaxing_A": {"symbols": ["O", "O", "O", "O", "O", "O", "O", "O", "O", "O", "O", "O", "Zr", "Zr", "Zr", "Zr", "Ba", "Sr", "Ba", "Sr"], "cell": [[5.807, 0.0, 0.0], [0.0, 5.807, 0.0], [0.0, 0.0, 8.400289]], "positions": [[1.248012, 1.655488, 8.109468], [4.179767, 1.276243, -0.000206], [1.627233, 4.530757, 8.400495], [4.558988, 4.151512, 0.29082], [0.155653, 0.246394, 2.100072], [2.657049, 2.747133, 2.100072], [1.248012, 1.655488, 4.490965], [4.179767, 1.276243, 4.20035], [1.627233, 4.530757, 4.199939], [4.558988, 4.151512, 3.909324], [5.651347, -0.246394, 6.300217], [3.149951, 3.059867, 6.300217], [-0.0, 0.0, -0.0], [2.9035, 2.9035, -0.0], [-0.0, 0.0, 4.200144], [2.9035, 2.9035, 4.200144], [2.950494, -0.047784, 2.100072], [0.054441, 2.849246, 2.100072], [2.856506, 0.047784, 6.300217], [-0.054441, 2.957754, 6.300217]]}}], "superlattice": {"thicknesses_A": {"Ba₀.₅Sr₀.₅ZrO₃": 23.1, "Sr₀.₅Pb₀.₅Zr₀.₇₅Sn₀.₂₅O₃": 26.7}, "atoms_held": [1, 3, 6, 8, 11, 14, 17, 20, 23, 26, 29, 31, 34, 36, 39, 42, 45, 48, 51, 53, 56, 59, 63, 66, 70, 73, 76, 79, 82, 85, 89, 92, 95, 98, 102, 105, 108, 111, 115, 118], "structure_before_relaxing_A": {"symbols": ["O", "O", "O", "O", "O", "O", "O", "O", "O", "O", "O", "O", "O", "O", "O", "O", "O", "O", "O", "O", "O", "O", "O", "O", "O", "O", "O", "O", "O", "O", "O", "O", "O", "Zr", "Zr", "Zr", "Zr", "Zr", "Zr", "Zr", "Zr", "Zr", "Zr", "Zr", "Ba", "Ba", "Ba", "Sr", "Sr", "Sr", "Ba", "Ba", "Sr", "Sr", "Sr", "O", "O", "O", "O", "O", "O", "O", "O", "O", "O", "O", "O", "O", "O", "O", "O", "O", "O", "O", "O", "O", "O", "O", "O", "O", "O", "O", "O", "O", "O", "O", "O", "O", "O", "O", "O", "O", "O", "O", "Zr", "Zr", "Zr", "Zr", "Zr", "Zr", "Zr", "Zr", "Zr", "Zr", "Sn", "Sn", "Sn", "Sr", "Sr", "Sr", "Pb", "Pb", "Pb", "Sr", "Sr", "Sr", "Sr", "Pb", "Pb", "Pb"], "cell": [[5.807, 0.0, 0.0], [0.0, 5.807, 0.0], [0.012873, 0.01415, 49.785063]], "positions": [[1.260885, 1.669638, 49.494242], [1.248012, 1.655488, 8.109468], [1.248012, 1.655488, 16.509757], [4.179767, 1.276243, 8.400083], [4.179767, 1.276243, 16.800372], [1.627233, 4.530757, 0.000206], [1.627233, 4.530757, 8.400495], [1.627233, 4.530757, 16.800784], [4.558988, 4.151512, 8.691109], [4.558988, 4.151512, 17.091398], [0.155653, 0.246394, 2.100072], [0.155653, 0.246394, 10.500361], [0.155653, 0.246394, 18.90065], [2.657049, 2.747133, 2.100072], [2.657049, 2.747133, 10.500361], [2.657049, 2.747133, 18.90065], [1.248012, 1.655488, 4.490965], [1.248012, 1.655488, 12.891254], [1.248012, 1.655488, 21.291543], [4.179767, 1.276243, 4.20035], [4.179767, 1.276243, 12.600639], [4.179767, 1.276243, 21.000928], [1.627233, 4.530757, 4.199939], [1.627233, 4.530757, 12.600228], [1.627233, 4.530757, 21.000517], [4.558988, 4.151512, 3.909324], [4.558988, 4.151512, 12.309613], [4.558988, 4.151512, 20.709902], [5.651347, 5.560606, 6.300217], [5.651347, 5.560606, 14.700506], [3.149951, 3.059867, 6.300217], [3.149951, 3.059867, 14.700506], [3.149951, 3.059867, 23.100795], [0.0, 0.0, 0.0], [5.807, 5.807, 8.400289], [5.807, 5.807, 16.800578], [2.9035, 2.9035, 8.400289], [2.9035, 2.9035, 16.800578], [5.807, 5.807, 4.200144], [5.807, 5.807, 12.600433], [5.807, 5.807, 21.000722], [2.9035, 2.9035, 4.200144], [2.9035, 2.9035, 12.600433], [2.9035, 2.9035, 21.000722], [2.950494, 5.759216, 2.100072], [2.950494, 5.759216, 10.500361], [2.950494, 5.759216, 18.90065], [0.054441, 2.849246, 2.100072], [0.054441, 2.849246, 10.500361], [0.054441, 2.849246, 18.90065], [2.856506, 0.047784, 6.300217], [2.856506, 0.047784, 14.700506], [5.752559, 2.957754, 6.300217], [5.752559, 2.957754, 14.700506], [5.752559, 2.957754, 23.100795], [1.256144, 1.652094, 24.818678], [1.260105, 1.656448, 33.029222], [1.264066, 1.660802, 41.239766], [4.114451, 1.214683, 25.409301], [4.118412, 1.219037, 33.619845], [4.122373, 1.223391, 41.830389], [4.113461, 1.213594, 0.25587], [1.694529, 4.594495, 24.897561], [1.69849, 4.598849, 33.108105], [1.702451, 4.603203, 41.318649], [4.552836, 4.157084, 25.488184], [4.556797, 4.161438, 33.698728], [4.560758, 4.165792, 41.909272], [4.551846, 4.155995, 0.334753], [0.403008, 0.07562, 27.209437], [0.406969, 0.079974, 35.419981], [0.41093, 0.084328, 43.630525], [2.510683, 2.956639, 27.223475], [2.514644, 2.960993, 35.434019], [2.518605, 2.965347, 43.644563], [1.334203, 1.598557, 29.596473], [1.338164, 1.602911, 37.807017], [1.342125, 1.607265, 46.017561], [4.16901, 1.289627, 28.992276], [4.172971, 1.293981, 37.20282], [4.176932, 1.298335, 45.413364], [1.643931, 4.523905, 29.525129], [1.647892, 4.528259, 37.735673], [1.651853, 4.532613, 45.946217], [4.478738, 4.214975, 28.920933], [4.482699, 4.219329, 37.131477], [4.48666, 4.223683, 45.342021], [5.405971, 5.733558, 23.097424], [5.409932, 5.737912, 31.307968], [5.413893, 5.742266, 39.518512], [5.417854, 5.74662, 47.729056], [3.302258, 2.856892, 31.293931], [3.306219, 2.861246, 39.504475], [3.31018, 2.8656, 47.715019], [5.80799, 5.808089, 25.153431], [5.811951, 5.812443, 33.363975], [5.815912, 5.816797, 41.574519], [2.90449, 2.904589, 25.153431], [2.908451, 2.908943, 33.363975], [2.912412, 2.913297, 41.574519], [2.9035, 2.9035, 0.0], [5.80997, 5.810266, 29.258703], [5.813931, 5.81462, 37.469247], [5.817892, 5.818974, 45.679791], [2.90647, 2.906766, 29.258703], [2.910431, 2.91112, 37.469247], [2.914392, 2.915474, 45.679791], [2.926481, 5.666959, 27.221447], [2.930442, 5.671313, 35.431991], [2.934403, 5.675667, 43.642535], [5.759216, 2.82206, 27.223749], [5.763177, 2.826414, 35.434293], [5.767138, 2.830768, 43.644837], [2.882499, 0.142219, 23.085414], [2.88646, 0.146573, 31.295958], [2.890421, 0.150927, 39.506502], [2.894382, 0.155281, 47.717046], [0.053724, 2.991472, 31.293657], [0.057685, 2.995826, 39.504201], [0.061646, 3.00018, 47.714745]]}, "structure_after_relaxing_A": {"symbols": ["O", "O", "O", "O", "O", "O", "O", "O", "O", "O", "O", "O", "O", "O", "O", "O", "O", "O", "O", "O", "O", "O", "O", "O", "O", "O", "O", "O", "O", "O", "O", "O", "O", "Zr", "Zr", "Zr", "Zr", "Zr", "Zr", "Zr", "Zr", "Zr", "Zr", "Zr", "Ba", "Ba", "Ba", "Sr", "Sr", "Sr", "Ba", "Ba", "Sr", "Sr", "Sr", "O", "O", "O", "O", "O", "O", "O", "O", "O", "O", "O", "O", "O", "O", "O", "O", "O", "O", "O", "O", "O", "O", "O", "O", "O", "O", "O", "O", "O", "O", "O", "O", "O", "O", "O", "O", "O", "O", "O", "Zr", "Zr", "Zr", "Zr", "Zr", "Zr", "Zr", "Zr", "Zr", "Zr", "Sn", "Sn", "Sn", "Sr", "Sr", "Sr", "Pb", "Pb", "Pb", "Sr", "Sr", "Sr", "Sr", "Pb", "Pb", "Pb"], "cell": [[5.807, 0.0, 0.0], [0.0, 5.807, 0.0], [0.012873, 0.01415, 49.785063]], "positions": [[1.277905, 1.667201, 49.531008], [1.248012, 1.655488, 8.109468], [1.245735, 1.651544, 16.514997], [4.179767, 1.276243, 8.400083], [4.188401, 1.285647, 16.860826], [1.70222, 4.597709, -0.193733], [1.627233, 4.530757, 8.400495], [1.628584, 4.532161, 16.754663], [4.558988, 4.151512, 8.691109], [4.55279, 4.149951, 17.084144], [0.209359, 0.186736, 2.106391], [0.155653, 0.246394, 10.500361], [0.215335, 0.186046, 18.905703], [2.595803, 2.824353, 2.094537], [2.657049, 2.747133, 10.500361], [2.600413, 2.824423, 18.911391], [1.247965, 1.644723, 4.489003], [1.248012, 1.655488, 12.891254], [1.272773, 1.647594, 21.299572], [4.191125, 1.289452, 4.136314], [4.179767, 1.276243, 12.600639], [4.16245, 1.244923, 20.890664], [1.618622, 4.522959, 4.264852], [1.627233, 4.530757, 12.600228], [1.672359, 4.562408, 21.249288], [4.545752, 4.151574, 3.923846], [4.558988, 4.151512, 12.309613], [4.611451, 4.116083, 20.686489], [5.630667, 5.57404, 6.30335], [5.651347, 5.560606, 14.700506], [3.159363, 3.0375, 6.299438], [3.149951, 3.059867, 14.700506], [3.300288, 2.878052, 23.079205], [-0.004086, -0.008571, 0.001663], [5.807, 5.807, 8.400289], [5.807339, 5.790905, 16.805332], [2.9035, 2.9035, 8.400289], [2.88951, 2.903704, 16.805779], [5.802971, 5.788633, 4.201919], [5.807, 5.807, 12.600433], [5.810821, 5.822444, 21.01646], [2.888875, 2.901417, 4.201124], [2.9035, 2.9035, 12.600433], [2.932321, 2.914757, 21.016403], [2.934595, 5.744381, 2.099449], [2.950494, 5.759216, 10.500361], [2.942056, 5.743922, 18.914671], [0.017498, 2.786217, 2.142277], [0.054441, 2.849246, 10.500361], [0.020646, 2.802371, 18.873884], [2.859111, 0.050569, 6.300944], [2.856506, 0.047784, 14.700506], [5.754456, 2.958951, 6.302251], [5.752559, 2.957754, 14.700506], [5.83517, 3.074989, 23.045834], [1.255547, 1.637411, 24.768163], [1.260105, 1.656448, 33.029222], [1.265043, 1.659184, 41.234169], [4.084596, 1.171805, 25.351129], [4.118412, 1.219037, 33.619845], [4.119193, 1.218487, 41.824974], [4.155764, 1.24645, 0.11931], [1.659337, 4.552741, 24.843826], [1.69849, 4.598849, 33.108105], [1.703094, 4.601964, 41.322668], [4.577461, 4.122078, 25.407513], [4.556797, 4.161438, 33.698728], [4.564254, 4.162028, 41.909345], [4.601665, 4.121291, 0.35903], [0.383449, -0.120976, 27.192429], [0.406969, 0.079974, 35.419981], [0.40524, 0.083717, 43.629245], [2.557825, 2.979002, 27.213041], [2.514644, 2.960993, 35.434019], [2.52487, 2.950304, 43.642754], [1.363787, 1.567387, 29.562029], [1.338164, 1.602911, 37.807017], [1.340511, 1.607348, 46.027014], [4.164177, 1.280183, 29.011322], [4.172971, 1.293981, 37.20282], [4.170286, 1.29201, 45.448402], [1.620138, 4.498667, 29.542499], [1.647892, 4.528259, 37.735673], [1.659811, 4.543169, 45.917488], [4.471103, 4.223551, 28.924864], [4.482699, 4.219329, 37.131477], [4.491796, 4.21944, 45.333675], [5.42695, 5.648371, 23.071323], [5.413057, 5.680422, 31.302284], [5.413893, 5.742266, 39.518512], [5.447193, 5.690308, 47.732854], [3.30854, 2.868608, 31.292703], [3.306219, 2.861246, 39.504475], [3.289886, 2.92241, 47.70965], [5.809359, 5.851305, 25.119725], [5.811951, 5.812443, 33.363975], [5.815907, 5.819528, 41.573741], [2.894044, 2.905008, 25.131012], [2.908451, 2.908943, 33.363975], [2.91327, 2.911488, 41.573908], [2.928973, 2.91582, 0.001047], [5.810034, 5.858343, 29.254437], [5.813931, 5.81462, 37.469247], [5.824719, 5.819053, 45.677143], [2.907933, 2.909534, 29.254963], [2.910431, 2.91112, 37.469247], [2.908956, 2.918617, 45.678192], [2.924537, 5.690767, 27.216914], [2.930442, 5.671313, 35.431991], [2.934818, 5.678816, 43.646396], [5.764882, 3.067752, 27.202454], [5.763177, 2.826414, 35.434293], [5.766251, 2.848093, 43.64985], [2.888936, 0.156582, 23.078687], [2.884736, 0.143655, 31.2907], [2.890421, 0.150927, 39.506502], [2.901206, 0.154292, 47.710505], [0.044534, 3.066776, 31.285341], [0.057685, 2.995826, 39.504201], [0.035809, 2.99815, 47.752684]]}}, "run_times": ["r²SCAN relaxation of a strained layer in the DFT code, 4 runs (20 atoms): 59 to 122 s each on 16 vCPUs (AMD EPYC, Intel Xeon).", "r²SCAN bands and permittivity of a strained layer in the DFT code, 2 runs (20 atoms): 172 to 185 s each on 16 vCPUs (AMD EPYC, Intel Xeon).", "r²SCAN, HSE06, dielectric-dependent hybrid and spin–orbit levels of a strained layer in the DFT code, 2 runs (20 atoms): 184 to 248 s each on 16 vCPUs (AMD EPYC, Intel Xeon).", "r²SCAN relaxation of the superlattice (120 atoms): 420 s on 16 vCPUs (Intel Xeon)."]}